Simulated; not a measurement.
{"fragment": "CH2C(O)O", "formula": "C2H2O2", "face": "Mo(321)", "about": "Part of a network of reactions for the thermal atomic layer deposition of Mo on itself. The slab was cut from the crystal at rev-vdW-DF2's lattice (a = 3.149 Å), and is 8.2 Å thick, with its lowest 45% of atoms held. It has narrow (110) terraces, between close-packed steps. In rev-vdW-DF2's tests of this slab with Cl, CO and an adatom, a finer k-mesh than the energies' moved an energy of adsorption by up to 0.02 eV (0.9%), a wider cell (where the site was the same) by 0.010 eV (0.5%), and more held layers by 0.007 eV (0.4%), where the percentages are of those energies' mean size.", "method": "Plane-wave PAW DFT. rev-vdW-DF2 made the structures and vibrations, from starts that learned potentials proposed, and r²SCAN+rVV10, optB88-vdW and RPBE are single points on those structures. optB88-vdW is close kin to rev-vdW-DF2, so their agreement shows little, and RPBE has no dispersion, so it binds large fragments too weakly. A star marks what is adsorbed. Each fragment is alone in its cell on a clean face, where a film that grows is crowded and rough. Energies are electronic, with no zero-point energy unless they say so. The slab is Mo66, with its lowest 30 atoms held, in a cell of 1.11 nm² by 25 Å, with a dipole correction. Its k-mesh is 2×2 shifted for structures and 3×3 for energies, which are extrapolated from a Gaussian smearing of 0.2 eV. Each energy had a search for lower electronic states. rev-vdW-DF2's also tested for a magnet, and the other methods have spin only where it found one. Free molecules and solids were relaxed in rev-vdW-DF2 too, in cells and meshes of their own, and each method has one cutoff for them and the slab. Atoms count as bonded within 1.22 times the sum of their covalent radii plus 0.1 Å, and hollows of different stacking aren't told apart. Wavenumbers are with the slab held still, so by the reduced mass the stretch of a bond to one of its atoms is too low, by up to about half where that atom is much the lighter.", "search": "The learned potential PET-MAD relaxed 112 starts, which were made by docking it at random sites. It then tried 64 changes to the lowest. Another learned potential relaxed 144 more starts. DFT relaxed 5 of the proposed structures.", "known_errors": ["Against 9 binding energies of H, O and small molecules on Ru, Rh and Ir, derived from measurements, the mean absolute error was 0.33 eV (29% of the mean size) in rev-vdW-DF2, 0.49 (43%) in r²SCAN+rVV10, 0.33 (29%) in optB88-vdW and 0.29 (25%) in RPBE. In rev-vdW-DF2, all of them were too strong. RPBE's error is mostly that of NH₃ and two alkanes, which it binds too weakly or not at all. In rev-vdW-DF2, 7 differences between them of over 0.2 eV (0.61 on average) were 25% off, and 100% had the right sign. So rev-vdW-DF2 missed our pass mark (0.2 eV and 25%, with differences under 50% off and 85% right in sign). Trends between faces are barely tested. No measured case had a halogen, a precursor or a large ligand, or was on Mo or a compound.", "A random 75 early fragments were searched again, about three times as hard and from another seed. In rev-vdW-DF2 that found a state over 0.1 eV lower (3% of a mean formation energy) in 6 of them, by at most 0.8 eV. The larger ones among them had had about 50 to 65 starts on PET-MAD, where later ones have 112."], "formation_energy_eV": {"reaction": "2 CH4(g) + 2 H2O(g) → CH2C(O)O* + 5 H2(g)", "rev-vdW-DF2": 0.29, "r²SCAN+rVV10": 0.35, "optB88-vdW": 0.28, "RPBE": 1.73, "range": "1.45 eV, 219% of their mean size (0.07 eV without RPBE)", "signs": "agree"}, "in_rev-vdW-DF2": {"bonded": "C to 3 Mo; H to 1 Mo; C to 2 Mo; O to 1 Mo (×2)", "bonds_to_the_slab_Å": {"C1–Mo(s)": [2.38, 2.43, 2.46], "H2–Mo(s)": [2.1], "C4–Mo(s)": [2.49, 2.56], "O5–Mo(s)": [2.02], "O6–Mo(s)": [2.0]}, "own_bonds_Å": {"C1–H2": 1.14, "C1–H3": 1.13, "C1–C4": 1.49, "C4–O5": 1.32, "C4–O6": 1.33}, "bader_charge_e": -1.41, "bader_charges_e": {"C1": -0.42, "H2": -0.01, "H3": 0.02, "C4": 1.16, "O5": -1.1, "O6": -1.07}, "work_function_eV": {"clean": 4.45, "with_it": 4.68}, "d_band_centre_of_the_bonded_atoms_when_clean_eV": -0.19, "largest_move_of_a_slab_atom_Å": 0.17, "wavenumbers_cm-1": "160 183 239 252 349 415 493 561 614 646 829 1070 1130 1163 1237 1277 2503 2629", "poses_and_their_eV_above_it_on_the_structures_mesh": [["C to 3 Mo; H to 1 Mo; C to 2 Mo; O to 1 Mo (×2)", 0.0], ["C to 1 Mo (×2); O to 2 Mo (×2)", 0.08], ["C to 1 Mo; C to 2 Mo; O to 1 Mo; O to 3 Mo", 0.11], ["C to 1 Mo (×2); O to 2 Mo; O to 1 Mo", 0.22], ["C to 1 Mo; C to 2 Mo; O to 2 Mo (×2)", 0.33]], "structure_Å": "C1 0.00 0.00 0.77; H2 1.04 -0.27 1.16; H3 -0.29 0.98 1.27; C4 -0.91 -1.05 1.32; O5 -0.42 -2.21 1.72; O6 -2.12 -0.71 1.76; Mo(s) -0.96 -0.62 -1.37; Mo(s) -0.01 1.86 -0.70; Mo(s) 1.96 -0.09 -0.72; Mo(s) -3.07 -1.31 0.11; Mo(s) -0.89 -3.29 0.08"}, "run_times": ["a search for a fragment's poses with the learned potential PET-MAD (72 atoms): 442 s on 16 vCPUs (AMD EPYC).", "relaxations with a learned potential, and not DFT (72 atoms): 18 s on one shared H100.", "rev-vdW-DF2 relaxation of a slab, 6 runs (66 to 72 atoms): 29 to 337 s each on 16 vCPUs (AMD EPYC, Intel Xeon).", "rev-vdW-DF2 single point on a slab, with a search for lower electronic states, 4 runs (66 to 72 atoms): 16 to 740 s each on 16 vCPUs (AMD EPYC, Intel Xeon).", "r²SCAN+rVV10 single point on a slab, with a search for lower electronic states, 2 runs (66 to 72 atoms): 117 to 146 s each on 16 vCPUs (AMD EPYC).", "optB88-vdW single point on a slab, with a search for lower electronic states, 2 runs (66 to 72 atoms): 36 to 95 s each on 16 vCPUs (AMD EPYC, Intel Xeon).", "RPBE single point on a slab, with a search for lower electronic states, 2 runs (66 to 72 atoms): 34 to 56 s each on 16 vCPUs (AMD EPYC).", "rev-vdW-DF2 force constants of an adsorbate by finite differences in the DFT code (72 atoms): 1,122 s on 16 vCPUs (Intel Xeon)."]}